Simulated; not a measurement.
{"formula": "AgGa2O2(AsO4)", "space_group": "C2/c", "property": "elastic stiffness", "method": {"name": "r²SCAN, from the stresses under small strains with the atoms relaxed, at 0 K", "program": "dft", "known_error": "In our tests of r²SCAN on semiconductors and insulators without moments, the bulk modulus was typically 6% from the measured one (167 crystals), and the shear modulus 4%, mostly too high (57)."}, "notes": ["The remaining notes are on the crystal's structure and ground state.", "r²SCAN puts Cu's and Ag's filled d levels too high, so such a compound's gap is typically 0.8 to 1.5 eV too narrow, and can close."], "caution": "Some of these results are doubtful; see the notes after them.", "structure": {"cell": {"a": 8.933, "b": 11.287, "c": 5.834, "beta": 114.7}, "sites": [["Ag", "4e", 0, 0.1002, 0.25], ["Ga", "8f", 0.1304, 0.4233, 0.1601], ["As", "4e", 0, 0.8052, 0.25], ["O", "8f", 0.0981, 0.2683, 0.0221], ["O", "8f", 0.1216, 0.4431, 0.4711], ["O", "8f", 0.1303, 0.1008, 0.6951]], "relaxed_in": "r²SCAN", "starting_structure": "a calculated one from the Alexandria database"}, "values": {"bulk_modulus_GPa": null, "shear_modulus_GPa": null, "young_modulus_GPa": null, "poisson_ratio": null, "elastically_stable": null, "elastic_constants_GPa": null, "density_g_per_cm3": 5.2}, "ground_state": {"method": "r²SCAN", "program": "dft", "energy_above_hull_meV_per_atom": 70, "magnetic_order": "none"}, "notes_on_the_results": {"notes": ["A strain of about 1% moves atoms by up to 0.37 Å, too far for the stresses to be taken as linear in it, so there are no reliable elastic constants. The crystal is very soft along that motion, or unstable. Atoms of the site Ag move furthest, one of them roughly along a, under the strain ε₂ = −1%, ε₄ = +1.5% (x along a and y in the plane of a and b).", "A linear fit to the stresses all the same gives, in GPa, C₁₁ = 200, C₁₂ = 73.6, C₁₃ = 68.4, C₂₂ = 92.3, C₂₃ = 78.4, C₃₃ = 128, C₄₄ = 11.0, C₅₅ = 39.8, C₆₆ = 31.6, C₁₅ = −16.5, C₂₅ = −4.0, C₃₅ = −5.4, C₄₆ = 16.8 (atoms relaxed under strains of about 1%, x along a and y in the plane of a and b). Hill's mean of those gives a bulk modulus of 91.0 GPa and a shear modulus of 18.1 GPa. These numbers may be far off, and don't count as results."]}, "run_times": {"this_property": ["r²SCAN relaxation in a fixed cell for the elastic constants, 8 runs (20 atoms, 75 k-points): from 13 s (5 steps) to 87 s (10 steps) on 16 vCPUs, summing to 4.2 min."]}}